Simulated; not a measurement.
{"material": "amorphous Si₃₁Al₂₉B₂₉La₁₁ oxynitride with 48% N", "nominal_atomic_percent": {"Al": 12.42, "B": 12.42, "La": 4.71, "N": 27.44, "O": 29.73, "Si": 13.28}, "how_its_cells_were_made": "The learned potential PET-MAD-S 1.6 cooled 6 melts of about 99 atoms (starting temperature 3500 to 4200 K) at 95 to 120 K/ps, with its pressure corrected to DFT's, to 45% of their starting temperature, and then to 300 K in a few ps. VASP, in r²SCAN+rVV10 without spin, then relaxed each glass's atoms and volume at 0 K. Springs kept the hot anions from pairing. So fast a quench leaves more disorder than a real glass has, and the composition may really crystallise or unmix.", "caution": "Some of these results are doubtful; see the notes after them.", "cell": "Number 6 of 6. One cell's values scatter about the glass's.", "atoms_in_the_cell": {"Al": 12, "B": 13, "La": 4, "N": 27, "O": 29, "Si": 13}, "structure": {"method": "A learned potential's quench, last relaxed in r²SCAN+rVV10 by our DFT code.", "cubic_cell_side_angstrom": 10.535, "positions_angstrom": {"Al": [[6.96, 6.39, 2.8], [9.16, 8.49, 8.77], [4.61, 3.25, 2.0], [1.95, 9.37, 4.75], [9.39, 0.93, 7.01], [1.49, 1.27, 5.82], [0.56, 5.98, 7.11], [5.55, 0.09, 9.21], [4.69, 0.72, 3.8], [7.11, 9.8, 4.99], [9.79, 0.02, 4.23], [5.93, 9.23, 2.11]], "B": [[6.11, 6.57, 5.79], [10.35, 8.65, 0.44], [1.94, 4.88, 1.93], [8.21, 8.56, 3.2], [3.44, 9.14, 2.7], [4.53, 8.63, 9.87], [0.58, 4.85, 10.04], [0.5, 7.11, 4.84], [7.58, 3.61, 1.53], [8.63, 4.8, 10.04], [0.81, 7.16, 9.41], [5.25, 8.57, 7.22], [7.07, 10.5, 7.22]], "La": [[7.55, 2.56, 4.49], [3.53, 6.34, 4.64], [3.68, 5.85, 8.23], [1.75, 10.02, 8.68]], "N": [[6.18, 10.32, 3.56], [0.34, 4.16, 7.32], [4.68, 9.1, 8.47], [7.48, 4.36, 0.3], [4.36, 8.07, 2.48], [5.07, 7.37, 6.46], [4.29, 1.48, 2.19], [0.9, 3.38, 9.91], [8.51, 4.95, 8.58], [1.38, 5.84, 9.49], [9.82, 5.11, 0.22], [9.8, 10.24, 8.43], [0.58, 1.36, 1.39], [8.72, 9.03, 4.35], [2.65, 9.85, 1.68], [7.37, 8.09, 2.27], [8.94, 3.26, 2.02], [7.79, 0.56, 6.14], [4.99, 9.87, 0.32], [4.64, 3.83, 0.1], [9.07, 2.21, 8.32], [0.99, 8.31, 10.2], [7.23, 0.09, 8.62], [4.06, 7.38, 10.26], [2.89, 1.52, 10.4], [0.99, 0.0, 3.8], [1.52, 7.7, 4.24]], "O": [[6.47, 3.37, 2.29], [6.06, 5.76, 9.13], [2.55, 2.41, 5.1], [5.09, 2.06, 4.94], [10.47, 9.34, 1.65], [3.03, 3.47, 8.42], [1.38, 1.68, 7.62], [6.12, 6.37, 4.39], [4.99, 1.68, 8.83], [8.49, 3.63, 6.11], [2.32, 3.6, 1.59], [9.11, 8.38, 10.51], [8.92, 0.95, 3.03], [6.16, 9.51, 6.6], [4.07, 4.05, 3.53], [6.95, 5.81, 6.55], [0.0, 7.34, 8.21], [2.2, 6.45, 6.69], [4.12, 4.46, 6.02], [3.54, 9.74, 3.99], [10.23, 6.45, 5.58], [8.59, 1.07, 0.34], [7.75, 7.63, 8.2], [10.26, 1.2, 5.56], [2.88, 5.91, 1.91], [5.59, 5.94, 1.42], [0.68, 5.09, 2.45], [2.0, 10.13, 6.31], [8.54, 5.64, 2.75]], "Si": [[4.09, 6.88, 1.3], [8.68, 0.84, 9.25], [5.92, 4.93, 0.01], [3.96, 2.66, 9.55], [9.67, 4.85, 1.91], [3.93, 3.24, 4.99], [1.09, 10.39, 2.15], [9.2, 3.71, 7.56], [3.76, 0.45, 1.0], [1.6, 2.46, 0.59], [7.37, 6.09, 8.09], [9.42, 1.64, 1.64], [1.35, 3.18, 8.25]]}}, "density": {"method": "The volume that VASP's r²SCAN+rVV10 gave after the learned potential's quench.", "known_error": "It was 4% from the measured density (root mean square) in 45 oxide glasses and dense films.", "g_per_cm3": 3.16}, "thermal_conductivity": {"method": "Calculated by the harmonic theory of Allen and Feldman, in r²SCAN+rVV10 without spin, by our plane-wave PAW DFT code. That relaxed the cell's atoms again at its volume, to 0.003 eV/Å, and found its force constants by perturbation theory, at 500 eV and Γ. They were interpolated to 4×4×4 wavevectors, with the long-ranged forces of the Born charges. A mode's diffusivity sums its couplings to the others by the heat flux, and we gave that sum's delta function a Gaussian's standard deviation of 1.7 meV, which is four spacings of the lower half of the modes. The modes have Bose–Einstein statistics, and the structure is frozen at every temperature. Anharmonicity, the long free paths of sound waves, any electrons' heat and a film's interfaces are left out.", "known_error": "It usually reads low, and it failed its check on films. For about 55 bulk oxide glasses at room temperature, it gave a median 0.8 of the measured value, and 0.65 to 1.1 for eight in ten. About a quarter of those were measured as diffusivities, which we multiplied by our own heat capacities. For 19 oxide and nitride films the median was 0.8 too, but that range was 0.5 to 1.6, and it predicted the changes between one laboratory's films no better than assuming none. In–Zn and In–Ga–Zn oxides read 0.45 to 0.75, and no oxide of Hf or Zr could be checked. Other temperatures are nearly unchecked, and the cold values can be much lower still, as Si₃N₄'s was at 100 K.", "at_300_k_w_per_m_k": 0.867, "along_x_y_and_z_at_300_k_w_per_m_k": [0.864, 0.89, 0.847], "by_temperature_w_per_m_k": {"100 K": 0.374, "150 K": 0.556, "200 K": 0.691, "250 K": 0.791, "300 K": 0.867, "400 K": 0.97, "500 K": 1.03, "600 K": 1.08}}, "dielectric_response": {"method": "Perturbation theory in r²SCAN+rVV10 by our DFT code, on a shifted 2×2×2 mesh, with the ions' part from the harmonic modes at Γ. One soft mode can dominate that part in a cell.", "known_error": "These weren't themselves checked against measurements. In 356 oxide cells both constants were a median 2% above those of a method in VASP, whose static constant erred by about 25% against measured oxides. That one was 1.6 to 1.8 times too high for five of nine films with much La or Zr, and only 0.4 to 0.6 of the four highest measured constants, those of Nb₂O₅, SrTa₂O₆, LaLuO₃ and a bismuth borate.", "electronic_dielectric_constant": 3.33, "static_dielectric_constant": 8.08, "mean_born_charges_e": {"Al": 2.69, "B": 2.03, "La": 3.92, "N": -2.23, "O": -1.94, "Si": 3.25}}, "notes_on_the_results": {"caution": ["In this cell, as last relaxed in r²SCAN+rVV10 by our DFT code, boron has only two neighbours within 2 Å at 2 of 13 sites. The learned potential's fast quench often leaves such atoms, which a real glass needn't have. In r²SCAN+rVV10, cells with them typically have a harmonic mode at 1,800 to 2,100 cm⁻¹, which cells without them lack."]}, "run_times": ["r²SCAN+rVV10 relaxation, perturbation theory with a field and Allen–Feldman sums in our DFT code (98 atoms): 375 s on 16 vCPUs (AMD EPYC)."]}